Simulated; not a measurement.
{"formula": "MgZn2Te3", "space_group": "Cc", "property": "point defect", "of": {"defect": "Li on Zn's site", "site": ["Zn", "4a", 0.0005, 0.2537, 0.4993]}, "method": {"name": "HSE06 supercell at one k-point, with the atoms held where r²SCAN+rVV10 left them after a search in PBEsol, and corrected for its size", "program": "VASP 6.6.1, with our DFT code for the band gap and the permittivities, and pydefect 0.10.1 for the correction", "known_error": "Only two deep acceptors' levels were checked, which were 0.06 and 0.13 eV deeper than measured."}, "notes": ["Only the nearest neighbours are listed, so longer bonds may be left out.", "The remaining notes are on the crystal's structure and ground state.", "The gap in r²SCAN+rVV10 is typically 20 to 30% too narrow, by our tests.", "With spin–orbit coupling a gap in r²SCAN+rVV10 is usually too narrow, so it needn't be nearer the real one than the gap without."], "caution": "Some of these results are doubtful; see the notes after them.", "structure": {"cell": {"a": 7.594, "b": 13.187, "c": 7.57, "beta": 109.24}, "sites": [["Mg", "4a", 0, 0.0854, 0], ["Zn", "4a", 0.0005, 0.2537, 0.4993], ["Zn", "4a", 0.0011, 0.417, -0.0005], ["Te", "4a", 0.3681, 0.4094, 0.1139], ["Te", "4a", 0.3702, 0.2424, 0.6284], ["Te", "4a", 0.3875, 0.082, 0.1295]], "relaxed_in": "r²SCAN+rVV10", "starting_structure": "a calculated one from the Alexandria database"}, "values": {"host_band_gap_eV": 2.59, "stable_charges": [0, -1], "transition_levels": [{"charges": "0/-1", "above_valence_band_eV": 0.08, "below_conduction_band_eV": 2.51, "kind": "shallow acceptor"}]}, "ground_state": {"method": "r²SCAN+rVV10", "program": "our DFT code", "energy_above_hull_meV_per_atom": 15, "magnetic_order": "none"}, "notes_on_the_results": {"notes": ["Charges from +1 to −1 were calculated, in a supercell of 48 atoms whose images lie 11.6 Å apart. There, at one mean-value k-point, away from Γ, VASP relaxed nine defect structures with PBEsol, and then, with r²SCAN+rVV10, the best at each charge that the defect held. A relaxation stops, often at its first step in the second functional, once it is predicted to gain under 4 meV more in the first or 8 meV in the second, and that gain is counted. One that runs out of steps may have up to 50 meV left. The size correction (after Kumagai and Oba) uses a static permittivity of 9.2 to 9.3 by axis. Of two sites it is on the one that is lowest at a charge of −1, by 0.03 eV in PBEsol. Its other charges were started only there, and on another site its levels may differ.", "VASP then ran HSE06 on two of the defect's structures and on the perfect cell, with the atoms held. Those are the states that were stable in r²SCAN or might become so, and the hybrid hasn't tested any other charge. The valence-band top is the perfect cell's highest level, moved by r²SCAN's step from its k-point to the true top, and the gap of 2.6 eV is HSE06's by our DFT code. These values leave out spin–orbit coupling, which narrows the ground state's gap by 0.25 eV.", "As the Fermi level rises through the gap, the defect's charge goes from 0 to −1. (0/−1) is shallow: no deeper state of its hole was found, and a hydrogen-like model with a calculated band mass of 0.5 free-electron masses binds it by roughly 0.08 eV. No positive state was found to be stable in the gap.", "Counting from the valence-band top, the study from r²SCAN+rVV10's energies, in the same gap, has (0/−1) shallow, about 0.08 eV from the valence-band top by a hydrogen-like model.", "At a charge of −1, it has 4 Te at 2.68 Å, where Zn had 4 Te at 2.65 Å.", "In HSE06 some of the charge is in a band at a charge of 0, so that state is left out.", "These further numbers aren't settled. A state at a charge of 0 isn't counted, since some of the charge is in a band. If it is counted, then by HSE06's own states, at 0 and −1, (0/−1) lies 0.23 eV above the valence-band top. The energy of so spread a hole depends on the cell. At its one k-point, the perfect crystal's highest filled level lies 0.08 eV below the valence-band top, and the hole gains up to 0.09 eV by exchange with itself.", "A shallow level's depth isn't the hybrid's own, since the model takes its mass and permittivity from the study in r²SCAN. HSE06 often makes so wide a gap too narrow, by a few tenths of an eV or, in the widest, by over 2 eV, so levels may lie further from one edge or both than is given, and one just inside the true gap may be missed."]}, "run_times": {"this_property": ["Our DFT code, r²SCAN single point, 2 runs (12 atoms): 14 s (3×3×3 k-mesh) and 23 s (5×5×5 k-mesh) on 4 vCPUs.", "Our DFT code, r²SCAN single point with band energies, 3 runs (12 atoms): from 13 s (3×3×3 k-mesh, bands at 5 k-points) to 76 s (4×4×4 k-mesh, bands at 4 k-points) on 4 vCPUs, summing to 1.9 min.", "Our DFT code, HSE06 single point with band energies (12 atoms, 3×3×3 k-mesh, bands at 3 k-points): 2.2 min on 16 vCPUs (AMD EPYC).", "Our DFT code, r²SCAN DFPT Γ-point phonons, permittivity and Born charges with their ground state (12 atoms, 36 k-points, 6×6×6 k-mesh for the density and further k-points of its own for the field's response): 9 s on one H100 GPU.", "pydefect, finite-size charge corrections, 9 runs: 2 to 3 s each on 4 vCPUs, summing to 20 s.", "Its runs, timed or not, include those on the perfect crystal, and the semilocal search for the defect's structures."]}}